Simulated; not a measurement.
{"formula": "La2Ni15Rh2", "space_group": "R-3m", "property": "electric field gradients and quadrupole couplings", "method": {"name": "r²SCAN", "program": "our DFT code", "known_error": "In our tests on 74 crystals, none a known magnet or with a U, 83 quadrupole couplings lay typically 10% from the measured ones, but small ones can be far off, and in four salts with nearly degenerate d orbitals Fe's Mössbauer splittings were mostly 1.6 to 3 times too large."}, "notes": ["The gradients are for atoms at rest. Vzz is the tensor's principal value of largest size. A coupling is the size of eQVzz/h, for the isotope's tabulated quadrupole moment Q (Stone, IAEA, INDC(NDS)-0833, 2021). A site's number counts its element's sites in the structure's order.", "The gradients are those of the magnetic state, whose order, uneven filling of the orbitals or slight distortion can give a site a gradient or an asymmetry that the structure's symmetry forbids. Where it makes a site's atoms differ, the largest is given. An NQR line leaves out the hyperfine field of that order, which would split it.", "The remaining notes are on the crystal's structure and ground state.", "r²SCAN can give a metal moments that are too large, or that the real one lacks, and can choose the wrong order."], "caution": "Some of these results are doubtful; see the notes after them.", "values": {"sites": {"La": {"Vzz_1e21_V_per_m2": 3.53, "asymmetry": 0.0, "Vzz_axis": "along c (towards a neighbouring Rh)", "isotope": "139La", "quadrupole_coupling_size_MHz": 17.6, "highest_NQR_line_MHz": 3.76}, "Ni1": {"Vzz_1e21_V_per_m2": -0.93, "asymmetry": 0.27, "isotope": "61Ni", "quadrupole_coupling_size_MHz": 3.63, "highest_NQR_line_MHz": 1.84}, "Ni2": {"Vzz_1e21_V_per_m2": -2.36, "asymmetry": 0.76, "isotope": "61Ni", "quadrupole_coupling_size_MHz": 9.25, "highest_NQR_line_MHz": 5.05}, "Ni3": {"Vzz_1e21_V_per_m2": 1.67, "asymmetry": 0.84, "isotope": "61Ni", "quadrupole_coupling_size_MHz": 6.56, "highest_NQR_line_MHz": 3.64}, "Rh": {"Vzz_1e21_V_per_m2": 2.42, "asymmetry": 0.0}}}, "structure": {"cell": {"a": 8.42, "c": 12.195}, "sites": [["La", "6c", 0, 0, 0.343], ["Ni", "9d", 0.5, 0, 0.5], ["Ni", "18f", 0.2884, 0, 0], ["Ni", "18h", 0.1661, 0.8339, 0.1763], ["Rh", "6c", 0, 0, 0.1035]], "relaxed_in": "r²SCAN", "starting_structure": "a calculated one from the Alexandria database"}, "ground_state": {"method": "r²SCAN", "program": "our DFT code", "energy_above_hull_meV_per_atom": 46, "magnetic_order": "ferromagnetic"}, "notes_on_the_results": {"notes": ["The gradient at Ni1, Ni2 and Ni3 is less sure than the known error says. In our repeats of gradients over 0.3 × 10²¹ V/m² that passed our other checks, our DFT code's and VASP's sizes differed by over a quarter at 17 of 48 sites of Ni and 12 of 44 of Ir, against 4% of all others.", "At Ni1, Ni2, Ni3 and Rh, a coarser mesh of k-points may change the gradient by up to a quarter, or by 0.04 × 10²¹ V/m² where it is small.", "Where the asymmetry is near 1, Vzz's sign and axis say little.", "The remaining notes are on the crystal's structure and ground state.", "The ground state leaves out spin–orbit coupling, which is strong on Rh, and can change or remove the moments, and with them the order and any gap."]}, "run_times": {"this_property": ["Our DFT code, r²SCAN single point with electric field gradients, 2 runs (19 atoms, spin-polarised): 3.5 min (864 k-points) and 3.6 min (400 k-points) on 16 vCPUs (Intel Xeon)."]}}